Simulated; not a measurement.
{"formula": "Na3SbO3", "space_group": "I-43m", "property": "spin–orbit splittings at the band edges", "method": {"name": "r²SCAN with spin–orbit coupling", "program": "dft", "known_error": "In our tests on 11 semiconductors with no atom heavier than tellurium, r²SCAN's split-off energies were typically 5% under the measured ones (in Carrier and Wei, arXiv:cond-mat/0403409), while its gaps are usually too narrow, and its spin splittings have had only one test against measurement (Sakano et al., arXiv:1205.3005)."}, "notes": ["The bands, and so the gap, were made self-consistent with spin–orbit coupling, with no atom moved.", "The remaining notes are on the crystal's structure and ground state.", "The gap in r²SCAN is typically 20 to 30% too narrow, by our tests."], "values": {"r²SCAN_gap_without_the_coupling_eV": 3.41, "r²SCAN_gap_with_the_coupling_eV": 3.36, "valence_top_at": "Γ", "conduction_bottom_at": "H", "valence_split_off_energy_eV": 0.021, "valence_spin_splitting_meV": 0, "valence_spin_splitting_coefficient_α_eV_Å": "under 0.05", "conduction_spin_splitting_meV": 0, "conduction_spin_splitting_coefficient_α_eV_Å": "under 0.05"}, "structure": {"cell": {"a": 9.465}, "sites": [["Na", "24g", 0.1216, 0.1216, 0.3972], ["Sb", "8c", 0.3547, 0.3547, 0.3547], ["O", "24g", 0.1304, 0.1304, 0.6486]], "relaxed_in": "r²SCAN", "starting_structure": "a calculated one from the Materials Project"}, "ground_state": {"method": "r²SCAN", "program": "dft", "energy_above_hull_meV_per_atom": 0, "magnetic_order": "none"}, "notes_on_the_results": {"notes": ["Without the coupling, the valence edge at Γ is a threefold level. With it, the edge there is twofold, counting spins, and a fourfold level lies 21 meV lower, which is the split-off energy. The coupling has the reverse of its sign in p orbitals, so papers often give this energy a minus sign.", "Without the coupling, the conduction edge isn't a threefold level that lies clear of the other bands, so it gets no split-off energy.", "Spins at the valence edge: the band's two branches lie within 1 meV of each other. Near Γ they have no splitting that is linear in k, or one with a coefficient under 0.05 eV Å.", "Spins at the conduction edge: the band's two branches lie within 1 meV of each other. Near H they have no splitting that is linear in k, or one with a coefficient under 0.05 eV Å."]}, "run_times": {"this_property": ["r²SCAN+SOC single point with band energies (28 atoms, 3×3×3 k-mesh, with a search for the band edges over many further k-points): 57 s on 16 vCPUs (AMD EPYC)."]}}